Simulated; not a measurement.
{"fragment": "H2O", "formula": "H2O", "covered_by": "(MeCp)*, 3 in the cell, or 1.9 a nm²", "abbreviations": {"MeCp": "methylcyclopentadienyl, C6H7"}, "face": "Rh(111)", "about": "Part of a network of reactions for the thermal atomic layer deposition of Rh on itself. The slab was cut from the crystal at rev-vdW-DF2's lattice (a = 3.811 Å), and is 6.6 Å thick, with its lowest 50% of atoms held. In rev-vdW-DF2's tests of this slab with Cl, CO and an adatom, a finer k-mesh than the energies' moved an energy of adsorption by up to 0.01 eV (0.6%), a wider cell (where the site was the same) by 0.04 eV (2.1%), and more held layers by 0.06 eV (3.0%), where the percentages are of those energies' mean size. The clean slab has no moment in rev-vdW-DF2, but r²SCAN+rVV10 has a magnetic state that is 3 meV an atom lower, which isn't used.", "method": "Plane-wave PAW DFT in our DFT code. rev-vdW-DF2 made the structures and vibrations, from starts that learned potentials proposed, and r²SCAN+rVV10, optB88-vdW and RPBE are single points on those structures. optB88-vdW is close kin to rev-vdW-DF2, so their agreement shows little. RPBE has no dispersion, so it binds large fragments too weakly, to the slab and to each other. A star marks what is adsorbed. Energies are electronic, with no zero-point energy unless they say so. PET-MAD ran with D3 dispersion. The slab is Rh100, with its lowest 50 atoms held, in a cell of 1.57 nm² by 25 Å, with a dipole correction. Its k-mesh is 2×2 shifted for structures and 3×3 for energies, which are extrapolated from a Gaussian smearing of 0.2 eV. Each energy had a search for lower electronic states. rev-vdW-DF2's also tested for a magnet, and the other methods have spin only where it found one. In a bond or a structure the slab's atoms are marked (s) and the layer's (l), and z is from the slab's highest atom under the layer alone. Atoms count as bonded within 1.22 times the sum of their covalent radii plus 0.1 Å, and hollows of different stacking aren't told apart. Wavenumbers are with the slab held still, so by the reduced mass the stretch of a bond to one of its atoms is too low, by up to about half where that atom is much the lighter. The layer is held still too, so the stretch of a heavy atom's bond to one of its light atoms can be several times too low. The layer's copies are spectators, and whatever the equation names is added to them. Every structure has that same count, which stay whole on the slab but are arranged anew, and its energy is taken against the layer alone, as its own search arranged it, which needn't be the lowest way. What is added can squeeze the spectators into the rest of a small cell, which can cost more than on a wide face at this coverage. Only a metal atom that is added, bare or in a complex, may bond to spectators, and not if one of its ligands is their like. Any other bond to one counts as another species, and so as another step. Whether such a layer would form, or last at a process's temperature, isn't tested here.", "the_layer_alone_in_rev-vdW-DF2": {"copies_by_their_bonds": {"C to 1 Rh (×5)": 3}}, "known_errors": ["Against 9 binding energies of H, O and small molecules on Ru, Rh and Ir, derived from measurements, the mean absolute error was 0.33 eV (29% of the mean size) in rev-vdW-DF2, 0.49 (43%) in r²SCAN+rVV10, 0.33 (29%) in optB88-vdW and 0.29 (25%) in RPBE. In rev-vdW-DF2, all of them were too strong. RPBE's error is mostly that of NH₃ and two alkanes, which it binds too weakly or not at all. In rev-vdW-DF2, 7 differences between them of over 0.2 eV (0.61 on average) were 25% off, and 100% had the right sign. So rev-vdW-DF2 missed our pass mark (0.2 eV and 25%, with differences under 50% off and 85% right in sign). Trends between faces are barely tested. No measured case had a halogen, a precursor or a large ligand, or was on Mo or a compound.", "That check is of clean faces. Among spectators only two values were checked, water's binding among O on Ru and CO's barrier to burning among O on Rh (with 0.44 of a layer, against the measured 0.5), and the mean absolute error was 0.18 eV (20% of the mean size) in rev-vdW-DF2, 0.33 (37%) in r²SCAN+rVV10, 0.18 (21%) in optB88-vdW and 0.27 (30%) in RPBE. These are too few for a pass.", "A lower arrangement may exist. A fragment that is no step's reactant has seldom had such a start.", "Of 161 random states and tops on covered faces, a search twice as long from another seed found one lower by over 0.1 eV for 29 (18%), by 1.12 eV at most, and only a higher one for 25. It found one for 1 of the 2 that had none.", "In 14 random cases with no spin in the narrower cells, VASP's r²SCAN+rVV10 gave the saddles' heights over their two ends within 0.008 eV of this program's on average (1.0% of their mean size), and 0.04 eV at worst."], "search": "The learned potential PET-MAD relaxed 69 starts, and then 32 changes to the lowest. Another learned potential relaxed the lowest again. DFT relaxed 4 of the proposed structures.", "reaction": "H2O(g) → H2O*", "its_energy_eV": {"covered": {"rev-vdW-DF2": -0.42, "r²SCAN+rVV10": -0.48, "optB88-vdW": -0.46, "RPBE": -0.11, "range": "0.37 eV, 101% of their mean size (0.06 eV without RPBE)", "signs": "agree"}, "clean": {"rev-vdW-DF2": -0.5, "r²SCAN+rVV10": -0.64, "optB88-vdW": -0.51, "RPBE": -0.08}}, "rise_from_the_clean_face_eV": {"rev-vdW-DF2": 0.09, "r²SCAN+rVV10": 0.16, "optB88-vdW": 0.05, "RPBE": -0.03, "range": "0.19 eV, of values near zero (0.11 eV without RPBE)", "signs": "too near zero to tell"}, "in_rev-vdW-DF2": {"bonded": "no bond to the slab", "bonded_on_the_clean_face": "O to 1 Rh", "bonds_to_the_slab_Å": "none, and the nearest contact is 2.55 Å", "own_bonds_Å": {"O1–H2": 0.97, "O1–H3": 0.99}, "bader_charge_e": -0.07, "bader_charges_e": {"O1": -1.11, "H2": 0.53, "H3": 0.51}, "work_function_eV": {"the_layer_alone": 3.85, "with_it": 4.03}, "wavenumbers_cm-1": "33 59 99 176 238 413 1554 3318 3695", "to_the_nearest_spectators_Å": ["O1–H(l) 2.63", "O1–H(l) 2.72", "O1–H(l) 2.77"], "structure_Å": "O1 0.00 0.00 2.98; H2 -0.15 0.95 3.13; H3 -0.07 -0.07 1.99; H(l) 1.06 -2.32 2.33; H(l) 2.49 0.93 2.38; H(l) -2.69 -0.01 2.32"}, "notes": ["Some of the clean face's values are from a cell of another width.", "H2O* is bound differently on the clean face (O to 1 Rh), so the two faces' values are of unlike states."], "run_times": ["a search for a fragment's layers with the learned potential PET-MAD (191 atoms): 3,828 s on 16 vCPUs (AMD EPYC).", "anneals by molecular dynamics, and relaxations with a learned potential, and not DFT (139 atoms): 109 s on one shared H100.", "relaxations with a learned potential, and not DFT, 2 runs (139 to 142 atoms): 1 to 2 s each on one shared H100.", "rev-vdW-DF2 relaxation of a slab in our DFT code, 9 runs (139 to 142 atoms): 261 to 1,196 s each on 16 vCPUs (AMD EPYC, Intel Xeon).", "a run of our DFT code that needed more memory (139 atoms): 1,418 s on 16 vCPUs (AMD EPYC).", "rev-vdW-DF2 single point on a slab in our DFT code, with a search for lower electronic states (139 atoms): 635 s on 32 vCPUs (AMD EPYC).", "a search for a fragment's poses with the learned potential PET-MAD (103 atoms): 349 s on 16 vCPUs (Intel Xeon).", "a search for a fragment's poses among spectators with the learned potential PET-MAD (142 atoms): 533 s on 16 vCPUs (AMD EPYC).", "rev-vdW-DF2 single point on a slab in our DFT code, with a search for lower electronic states, 3 runs (139 to 142 atoms): 92 to 1,276 s each on 16 vCPUs (AMD EPYC, Intel Xeon).", "r²SCAN+rVV10 single point on a slab in our DFT code, with a search for lower electronic states, 2 runs (139 to 142 atoms): 703 to 1,041 s each on 16 vCPUs (Intel Xeon).", "optB88-vdW single point on a slab in our DFT code, with a search for lower electronic states, 2 runs (139 to 142 atoms): 127 to 456 s each on 16 vCPUs (AMD EPYC, Intel Xeon).", "RPBE single point on a slab in our DFT code, with a search for lower electronic states, 2 runs (139 to 142 atoms): 117 to 282 s each on 16 vCPUs (AMD EPYC, Intel Xeon).", "rev-vdW-DF2 force constants of an adsorbate by finite differences in our DFT code (142 atoms): 646 s on 16 vCPUs (AMD EPYC)."]}